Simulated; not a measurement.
{"title": "HCl breaking the Si–O back bond of (*O)₃Si(OH), on amorphous SiO₂ with 4.1 OH per nm², at site 3", "sort": "cleavage of a back bond", "process": "chemical etching, by neutral molecules or atoms in a vacuum, with no ions, light or solvent", "equation": "(*O)₃Si(OH) + HCl(g) → (*O)₂SiCl(OH) + *OH", "notation": "A star marks an atom that is bound to the rest of the solid, a dot a dangling bond, and (g) one molecule or atom in the gas.", "surface": "amorphous SiO₂ with 4.1 OH per nm². The values are those of this slab's site 3 alone, and a glass's other sites can differ widely, even with the same formula.", "molecules": ["HCl, hydrogen chloride"], "series": [{"series": "A molecule breaks one of a surface atom's bonds (the proton's relay: none; the surface: amorphous SiO₂ with 4.1 OH per nm²; the site: 3; the bond: to *O (a back bond); the atom's end groups: (OH); the atom's bonds to the solid: 3)", "what_changes": "the etchant", "here": "HCl"}, {"series": "A molecule breaks one of a surface atom's bonds (the etchant: HCl; the proton's relay: none; the surface: amorphous SiO₂ with 4.1 OH per nm²; the site: 3; the bond: to *O (a back bond); the atom's bonds to the solid: 3)", "what_changes": "the atom's end groups", "here": "(OH)"}, {"series": "A molecule breaks one of a surface atom's bonds (the etchant: HCl; the proton's relay: none; the atom's end groups: (OH); the atom's bonds to the solid: 3; the kind of bond: one to the solid)", "what_changes": "the surface and its site, and where an atom has unlike bonds the one that breaks", "here": "amorphous SiO₂ with 4.1 OH per nm²; site 3; (*O)₃Si(OH); bond to *O (a back bond)"}], "method": {"slab": "The slab was cut from a glass that the learned potential PET-MAD-S 1.6 quenched from the melt, and that r²SCAN+rVV10 relaxed to zero stress. Its lower part is held, and the cut bonds there are capped with H or OH. That potential chose which silanols to condense, and annealed the top, and r²SCAN+rVV10 then chose among several forms. For this record DFT relaxed all but the 34 held atoms of the slab's 101 (Si₂₉H₁₂O₆₀), in a periodic cell of 12.05 by 12.04 Å at 91° (1.45 nm²) that is 25 Å high.", "dft": "Plane-wave PAW DFT, with a cutoff of 540 eV (around which the plane waves fade out), the Γ point alone, Gaussian smearing of 0.01 eV and a dipole correction. Each gas is one molecule in a box, at the same cutoff. Structures were converged on r²SCAN+rVV10's own forces, to 0.03 eV/Å unless a doubt says otherwise, by our optimiser, in which a learned potential only chooses the next point. Each energy is then a single point with a search for lower electronic states, magnetic ones included. The values in HSE06-D3(BJ), rev-vdW-DF2, RPBE and ωB97M-V are such single points on r²SCAN+rVV10's structures, and not those methods' own minima or saddles. RPBE has no dispersion term, so can put a state that dispersion binds, as it does a large adsorbed molecule, far too high.", "search": "Paths were searched with the potential PET-MAD (PET-MAD-S 1.6, learned from r²SCAN without spin), with D3(BJ) added. From 3 choices of reacting atoms it relaxed 179 poses with the bonds half made, tried to climb from 26 of them to saddles, and drove the bonds from 16 other starts, and found 19 paths, repeats included. 5 of the lowest paths were then tried in DFT. The record gives one that runs downhill from the gas if there is one, and otherwise the lowest, preferring those without side reactions. Each saddle has a negative curvature in DFT, and was followed down on both sides. A lower path, or another reaction altogether, may exist. Any barrier between the gas and the path's start wasn't searched for in DFT. Beside those counts, a second search from 40 new starts, with another learned potential, offered DFT no further path. The lowest product was also sought by a second search, from new starts. DFT also relaxed an adsorbed form that an earlier search had met on this surface, for this step or another. That gave the adsorbed complex, in which the gas lies 5.2 Å from the nearest of the surface's reacting atoms.", "clusters": "A value “on a cluster” is the slab's in ωB97M-V, plus the named method's less ωB97M-V's on H7ClO4Si2, which is cut from each structure around the reacting atoms, with H on its 5 cut bonds. A gas is its own cluster. Those runs are the DFT code's, all-electron and scalar-relativistic, with the functionals in x2c-TZVPPall with added diffuse functions, and with no counterpoise correction. CCSD(T) is on restricted Hartree–Fock orbitals, with a frozen core and frozen natural orbitals, in x2c-TZVPPall, and MP2 adds the step to x2c-QZVPPall with diffuse functions, without extrapolating. Whatever the cluster leaves out, such as most of a molecule's binding by dispersion, stays the hybrid's. As a test of the cut, the change from r²SCAN+rVV10 to ωB97M-V in the barrier differs by 0.10 eV between cluster and slab, or 6% of that value. The lowest product has a cluster of its own, around its reacting atoms and any other changed bonds, which is cut from the surface before the step too. No test of that cut is given.", "zero_point_terms": "They are harmonic, from the vibrations of 9 atoms at and around the reacting bonds, with all the others held.", "warnings": "The optimiser's points go through the program's interface for dynamics, which can warn of a trajectory's energy whenever the search jumps to an unrelated structure. A real change of electronic state at a given structure shows against its single point, and is then listed as a doubt."}, "known_errors": ["Where 17 saddles from the same search were set against experiments, mostly for small molecules on silicon and metals, r²SCAN+rVV10's energy from the gas was off by 0.38 eV on average (70% of their mean size), and too low in 16. Against seven measured activation energies of eliminations from silanes, halodisilanes and germanes in the gas, r²SCAN+rVV10 with zero-point terms was off by 0.18 eV on average (8%), and missed our mark on the changes between like reactions (0.28 eV off, or about 100% of their mean size). On those molecules ωB97M-V (7%) and CCSD(T) (5%) met our marks. The highest step of one atom's removal didn't predict the measured activation energies of eight whole etches of Si and SiO₂, and missed our mark. Three of those, all by halogens or their atoms, had a stage for which no path to a stable product was found, and the other five were off by 0.8 eV on average (about 80%).", "In a random 44 steps with a whole barrier, a harder search from another seed moved that by a mean 0.04 eV (3%), and lowered no highest saddle by over 0.05 eV, but in two it found only a barrier 0.3 or 0.5 eV (5 or 48%) higher. Of eight with a partial or stray path, it lowered one by 1.05 eV (75% of those barriers' mean). Of 11 with no barrier, it gave a saddle in one. ", "Energies are electronic ones, extrapolated to no smearing, with no zero-point, thermal or entropy terms and no spin–orbit coupling. They hold for this slab and coverage, and the slab's size wasn't varied for this case."], "doubts": ["This is one patch of 1.5 nm² of one glass, whose sites differ from each other and from other patches'. It has strained small rings, and hollows about 5 Å deep."], "reacting_bonds": {"mechanism_searched": "The reacting Si atom gains Cl, and the O atom from which it parts gains H.", "site_and_mechanism": "directly", "bonds_to_form": ["Si79–Cl102", "O80–H103"], "bonds_to_break": ["Cl102–H103", "Si79–O80"]}, "outcome": "One saddle was found on the path.", "values": [{"quantity": "barrier", "definition": "The energy of the saddle less that of the adsorbed complex. The path itself starts 0.16 eV above the latter, and no barrier between those two was calculated.", "eV": {"r²SCAN+rVV10": 1.53, "CCSD(T) on a cluster": 1.63, "HSE06-D3(BJ)": 1.53, "rev-vdW-DF2": 1.5, "RPBE": 1.58, "ωB97M-V": 1.51}, "agreement": "The slab's 4 methods with dispersion span 0.03 eV, or 2% of r²SCAN+rVV10's value.", "zero_point_term_to_add_eV": {"r²SCAN+rVV10": 0.02}}, {"quantity": "saddle's energy from the gas", "definition": "The energy of the saddle less that of the reactants apart. It's negative where the saddle lies below the gas's level.", "eV": {"r²SCAN+rVV10": 1.01, "CCSD(T) on a cluster": 1.23, "HSE06-D3(BJ)": 1.03, "rev-vdW-DF2": 1.03, "RPBE": 1.41, "ωB97M-V": 1.11}, "agreement": "The slab's 4 methods with dispersion agree on the sign, and span 0.10 eV, or 10% of r²SCAN+rVV10's value. RPBE, without dispersion, has the same sign as r²SCAN+rVV10.", "zero_point_term_to_add_eV": {"r²SCAN+rVV10": 0.07}}, {"quantity": "reverse barrier", "definition": "The energy of the saddle less that of the path's end.", "eV": {"r²SCAN+rVV10": 1.55, "CCSD(T) on a cluster": 1.67, "HSE06-D3(BJ)": 1.56, "rev-vdW-DF2": 1.44, "RPBE": 1.29, "ωB97M-V": 1.61}, "agreement": "The slab's 4 methods with dispersion span 0.17 eV, or 11% of r²SCAN+rVV10's value.", "zero_point_term_to_add_eV": {"r²SCAN+rVV10": -0.06}}, {"quantity": "adsorption energy", "definition": "The energy of the adsorbed complex less that of the reactants apart. It's negative where the gas binds, before it reacts. Only places near the reacting sites were searched.", "eV": {"r²SCAN+rVV10": -0.52, "CCSD(T) on a cluster": -0.4, "HSE06-D3(BJ)": -0.49, "rev-vdW-DF2": -0.47, "RPBE": -0.17, "ωB97M-V": -0.41}, "agreement": "The slab's 4 methods with dispersion agree on the sign, and span 0.11 eV, or 21% of r²SCAN+rVV10's value. RPBE, without dispersion, has the same sign as r²SCAN+rVV10.", "zero_point_term_to_add_eV": {"r²SCAN+rVV10": 0.05}}, {"quantity": "reaction energy", "definition": "The energy of the path's end less that of the reactants apart. It's negative where the step releases energy. The product is the minimum in which this path ends, and may not be the lowest.", "eV": {"r²SCAN+rVV10": -0.55, "CCSD(T) on a cluster": -0.43, "HSE06-D3(BJ)": -0.53, "rev-vdW-DF2": -0.42, "RPBE": 0.12, "ωB97M-V": -0.5}, "agreement": "The slab's 4 methods with dispersion agree on the sign, and span 0.13 eV, or 24% of r²SCAN+rVV10's value. RPBE, without dispersion, has the opposite sign to r²SCAN+rVV10.", "zero_point_term_to_add_eV": {"r²SCAN+rVV10": 0.13}}, {"quantity": "reaction energy to the lowest product found", "definition": "The same equation's energy, to the lowest product of a separate search over sites and conformers, which a learned potential proposed and DFT relaxed. No path to that product was calculated. This case's series take this value. Its route or site: directly. In it O68 is bonded to H103 and Si62; Si79 is bonded to O100, O80, O70 and Cl102; Cl102 is bonded to Si79; H103 is bonded to O68.", "eV": {"r²SCAN+rVV10": -1.08, "CCSD(T) on a cluster": -0.99, "HSE06-D3(BJ)": -1.06, "rev-vdW-DF2": -1.01, "RPBE": -0.72, "ωB97M-V": -1.07}, "agreement": "The slab's 4 methods with dispersion agree on the sign, and span 0.07 eV, or 6% of r²SCAN+rVV10's value. RPBE, without dispersion, has the same sign as r²SCAN+rVV10."}], "rate_constants": {"about": "log₁₀ of rates in s⁻¹ over one saddle at one site, by harmonic transition-state theory. Each takes its method's energies, and r²SCAN+rVV10's quantum vibrations of the atoms that the zero-point terms cover, with those under 50 cm⁻¹ raised to that. The spread is that of the methods with dispersion. It isn't the whole error, since tunnelling, other paths, anharmonic motion and the other atoms' entropy are left out. None is given where a barrier is too low for the theory, or from a molecule that the method binds by under 3kT. They haven't been checked against measurements, and aren't rates of growth or etching.", "tables": [{"of": "From the gas over the saddle. It's for a free site and an ideal gas at 1 Torr, and holds while adsorbed molecules mostly desorb again. None is given where they would mostly fill the site.", "rates": [{"celsius": 25, "log10_per_second": {"r²SCAN+rVV10": -15.6, "CCSD(T) on a cluster": -19.5, "HSE06-D3(BJ)": -16.1, "rev-vdW-DF2": -16.0, "RPBE": -22.5, "ωB97M-V": -17.3}, "spread_in_decades": 3.9}, {"celsius": 250, "log10_per_second": {"r²SCAN+rVV10": -7.9, "CCSD(T) on a cluster": -10.1, "HSE06-D3(BJ)": -8.2, "rev-vdW-DF2": -8.1, "RPBE": -11.9, "ωB97M-V": -8.9}, "spread_in_decades": 2.2}, {"celsius": 600, "log10_per_second": {"r²SCAN+rVV10": -3.8, "CCSD(T) on a cluster": -5.1, "HSE06-D3(BJ)": -3.9, "rev-vdW-DF2": -3.9, "RPBE": -6.1, "ωB97M-V": -4.4}, "spread_in_decades": 1.3}]}, {"of": "From the adsorbed complex over the saddle. The molecule can desorb instead, so this doesn't rank gases by how readily they react.", "rates": [{"celsius": 25, "log10_per_second": {"r²SCAN+rVV10": -13.9, "CCSD(T) on a cluster": -15.8, "HSE06-D3(BJ)": -14.0, "rev-vdW-DF2": -13.5, "RPBE": -14.8, "ωB97M-V": -13.7}, "spread_in_decades": 2.3}, {"celsius": 250, "log10_per_second": {"r²SCAN+rVV10": -2.8, "CCSD(T) on a cluster": -3.8, "HSE06-D3(BJ)": -2.8, "rev-vdW-DF2": -2.5, "RPBE": null, "ωB97M-V": -2.6}, "spread_in_decades": 1.3}, {"celsius": 600, "log10_per_second": {"r²SCAN+rVV10": 3.2, "CCSD(T) on a cluster": 2.5, "HSE06-D3(BJ)": 3.2, "rev-vdW-DF2": 3.3, "RPBE": null, "ωB97M-V": 3.2}, "spread_in_decades": 0.8}]}, {"of": "Backwards from the path's end over the saddle.", "rates": [{"celsius": 25, "log10_per_second": {"r²SCAN+rVV10": -12.8, "CCSD(T) on a cluster": -14.8, "HSE06-D3(BJ)": -13.0, "rev-vdW-DF2": -11.0, "RPBE": -8.5, "ωB97M-V": -13.8}, "spread_in_decades": 3.8}, {"celsius": 250, "log10_per_second": {"r²SCAN+rVV10": -2.0, "CCSD(T) on a cluster": -3.1, "HSE06-D3(BJ)": -2.1, "rev-vdW-DF2": -1.0, "RPBE": 0.5, "ωB97M-V": -2.5}, "spread_in_decades": 2.1}, {"celsius": 600, "log10_per_second": {"r²SCAN+rVV10": 3.7, "CCSD(T) on a cluster": 3.1, "HSE06-D3(BJ)": 3.7, "rev-vdW-DF2": 4.3, "RPBE": 5.2, "ωB97M-V": 3.4}, "spread_in_decades": 1.2}]}]}, "states": {"about": "All of these are r²SCAN+rVV10's, unless a key names another method. An atom's number is its place in the cell, and a bonded neighbour is any atom within about 1.3 times the sum of the covalent radii, which at a saddle can be a mere contact. Energies count from the surface before the step, with any arriving gas far away. An imaginary wavenumber is from DFT's curvature along a direction that the optimiser's model gave, so its size is a lower limit. Stiff vibrations are the harmonic ones above 1300 cm⁻¹, of the atoms around the reacting bonds alone. A slab's gap and edges are those of the whole thin slab at its k-points, surface states and underside included, so they aren't the material's own. Where a molecule has no bound empty level, its LUMO is a state of its box. The dipole is the whole cell's, and is positive where its positive end is on top.", "in_order": [{"state": "the surface before the step", "is": "a minimum", "lengths_Å": {"Si79–O80": 1.64}, "stiff_vibrations_per_cm": [3867], "bonded_neighbours_Å": {"Si79": "O70 1.60, O100 1.63, O80 1.64, O68 1.64", "O80": "Si75 1.63, Si79 1.64"}, "bader_charges_e": {"Si79": 3.34, "O80": -1.67}, "gap_eV": {"r²SCAN+rVV10": 6.22, "HSE06-D3(BJ)": 7.34}, "band_edges_from_the_vacuum_eV": {"r²SCAN+rVV10": {"highest_filled": -8.15, "lowest_empty": -1.93}, "HSE06-D3(BJ)": {"highest_filled": -9.09, "lowest_empty": -1.75}}, "dipole_e_Å": -0.49, "angles_deg": {"Si79–O80–Si75": 117}}, {"state": "the arriving gas", "is": "a molecule of HCl", "lengths_Å": {"Cl102–H103": 1.28}, "stiff_vibrations_per_cm": [2974], "bonded_neighbours_Å": {"Cl102": "H103 1.28", "H103": "Cl102 1.28"}, "bader_charges_e": {"Cl102": -0.29, "H103": 0.29}, "homo_lumo_gap_eV": {"r²SCAN+rVV10": 7.77, "HSE06-D3(BJ)": 8.29}}, {"state": "the adsorbed complex", "is": "a minimum off the path, the lowest that was found with the gas whole, which may lie at another site", "energy_eV": -0.52, "lengths_Å": {"Cl102–H103": 1.34, "H103–O98": 1.64, "Cl102–H93": 2.29}, "stiff_vibrations_per_cm": [2193, 3883], "bonded_neighbours_Å": {"H93": "O92 0.97", "O98": "H99 0.99, Si74 1.62", "Cl102": "H103 1.34", "H103": "Cl102 1.34"}, "bader_charges_e": {"H93": 0.62, "O98": -1.47, "Cl102": -0.45, "H103": 0.42, "sum over the atoms from the gas": -0.03}, "gap_eV": {"r²SCAN+rVV10": 6.38, "HSE06-D3(BJ)": 7.32}, "dipole_e_Å": -0.67}, {"state": "the path's start", "is": "a minimum", "energy_eV": -0.36, "lengths_Å": {"Si79–Cl102": 4.11, "O80–H103": 2.0, "Cl102–H103": 1.3, "Si79–O80": 1.65}}, {"state": "the saddle", "is": "a saddle", "energy_eV": 1.01, "lengths_Å": {"Si79–Cl102": 2.53, "O80–H103": 1.04, "Cl102–H103": 1.83, "Si79–O80": 1.79}, "angles_deg": {"H103–Cl102–Si79": 58, "O80–Si79–Cl102": 73, "Cl102–H103–O80": 131, "Si79–O80–H103": 98}, "imaginary_wavenumber_per_cm": 187, "stiff_vibrations_per_cm": [2466, 3782], "bonded_neighbours_Å": {"Si79": "O70 1.61, O100 1.63, O68 1.68, O80 1.79, Cl102 2.53", "O80": "H103 1.04, Si75 1.69, Si79 1.79", "Cl102": "Si79 2.53", "H103": "O80 1.04"}, "bader_charges_e": {"Si79": 3.29, "O80": -1.58, "Cl102": -0.71, "H103": 0.65, "sum over the atoms from the gas": -0.06}, "gap_eV": {"r²SCAN+rVV10": 5.13, "HSE06-D3(BJ)": 6.02}, "dipole_e_Å": -0.94}, {"state": "the path's end", "is": "a minimum", "energy_eV": -0.55, "lengths_Å": {"Si79–Cl102": 2.05, "O80–H103": 0.96, "Cl102–H103": 2.46, "Si79–O80": 3.66}, "stiff_vibrations_per_cm": [3672, 3835], "bonded_neighbours_Å": {"Si79": "O100 1.61, O70 1.62, O68 1.62, Cl102 2.05", "O80": "H103 0.96, Si75 1.61", "Cl102": "Si79 2.05", "H103": "O80 0.96"}, "bader_charges_e": {"Si79": 3.28, "O80": -1.45, "Cl102": -0.78, "H103": 0.62, "sum over the atoms from the gas": -0.16}, "gap_eV": {"r²SCAN+rVV10": 6.32, "HSE06-D3(BJ)": 7.45}, "dipole_e_Å": -0.59}]}, "structures": {"about": "Positions in Å of the reacting groups and the atoms that hold them, with the vacuum along +z. The minima and saddles are r²SCAN+rVV10's. The slab is periodic in its plane, so two bonded atoms may be printed a cell apart.", "the path's start": "O68 11.71 6.15 13.34; O70 9.70 7.19 14.76; Si75 13.23 8.46 14.35; Si79 11.18 6.61 14.82; O80 12.16 7.80 15.41; O100 11.13 5.34 15.85; Cl102 10.26 9.92 17.07; H103 11.03 9.12 16.41", "the saddle": "O68 11.74 6.22 13.32; O70 9.76 7.09 14.63; Si75 13.26 8.45 14.33; Si79 11.16 6.34 14.89; O80 12.31 7.59 15.44; O100 11.31 4.79 15.36; Cl102 10.74 6.72 17.36; H103 11.95 7.70 16.42", "the path's end": "O68 11.53 5.96 13.11; O70 9.75 6.68 14.96; Si75 13.14 8.48 14.61; Si79 10.71 5.49 14.42; O80 12.49 8.24 16.06; O100 9.82 4.17 14.18; Cl102 12.00 4.95 15.92; H103 12.36 7.34 16.37"}, "run_times": ["search for the lowest product with the learned potential PET-MAD and D3(BJ) (103 atoms): 603 s on 16 vCPUs (AMD EPYC).", "search for the step's paths with the learned potential PET-MAD and D3(BJ) (103 atoms): 4,093 s on 16 vCPUs (AMD EPYC).", "starts for a second search with the learned potential PET-MAD and D3(BJ) (103 atoms): 447 s on 8 vCPUs (AMD EPYC).", "searches for saddles and their ends with a learned potential, and not DFT (103 atoms): 68 s on one shared H100.", "r²SCAN+rVV10 relaxation, with the learned potential PET-MAD choosing the steps, 11 runs (101 to 103 atoms): 41 to 148 s each on 16 vCPUs (AMD EPYC, AMD EPYC 9755, Intel Xeon).", "r²SCAN+rVV10 single point, with a search for lower electronic states, 14 runs (101 to 103 atoms): 45 to 159 s each on 16 vCPUs (AMD EPYC, AMD EPYC 9755, Intel Xeon, Intel Xeon 6975P-C).", "r²SCAN+rVV10 relaxation of a molecule in the DFT code, with the learned potential PET-MAD choosing the steps (2 atoms): 11 s on 8 vCPUs (AMD EPYC).", "r²SCAN+rVV10 single point of a molecule in the DFT code, with a search for lower electronic states (2 atoms): 15 s on 8 vCPUs (AMD EPYC).", "r²SCAN+rVV10 search for saddles and their ends in the DFT code, with the learned potential PET-MAD choosing the steps (103 atoms): 859 s on 16 vCPUs (Intel Xeon).", "first guesses at the step's saddles with the learned potential PET-MAD and D3(BJ) (103 atoms): 391 s on 16 vCPUs (AMD EPYC).", "relaxations with a learned potential, and not DFT (103 atoms): 74 s on one shared H100.", "checks of the proposed structures with the learned potential PET-MAD and D3(BJ) (103 atoms): 40 s on 8 vCPUs (AMD EPYC).", "rev-vdW-DF2 single point, with a search for lower electronic states, 2 runs (101 to 103 atoms): 34 to 35 s each on 16 vCPUs (AMD EPYC).", "RPBE single point, with a search for lower electronic states, 2 runs (101 to 103 atoms): 28 to 55 s each on 16 vCPUs (AMD EPYC, Intel Xeon).", "HSE06-D3(BJ) single point, with a search for lower electronic states (103 atoms): 208 s on 16 vCPUs (Intel Xeon).", "ωB97M-V single point, with a search for lower electronic states (103 atoms): 348 s on 16 vCPUs (AMD EPYC).", "rev-vdW-DF2 single point of a molecule in the DFT code, with a search for lower electronic states (2 atoms): 12 s on 8 vCPUs (AMD EPYC).", "RPBE single point of a molecule in the DFT code, with a search for lower electronic states (2 atoms): 6 s on 8 vCPUs (AMD EPYC).", "HSE06-D3(BJ) single point of a molecule in the DFT code, with a search for lower electronic states (2 atoms): 14 s on 8 vCPUs (AMD EPYC).", "ωB97M-V single point of a molecule in the DFT code, with a search for lower electronic states (2 atoms): 33 s on 8 vCPUs (AMD EPYC).", "HSE06-D3(BJ) single point, with a search for lower electronic states (101 atoms): 22 s on one H200.", "ωB97M-V single point, with a search for lower electronic states (101 atoms): 30 s on one H100.", "rev-vdW-DF2 single points on 3 structures in the DFT code, with a search for lower electronic states (103 atoms): 138 s on 16 vCPUs (AMD EPYC 9755).", "RPBE single points on 3 structures in the DFT code, with a search for lower electronic states (103 atoms): 84 s on 16 vCPUs (AMD EPYC 9755).", "HSE06-D3(BJ) single points on 3 structures in the DFT code, with a search for lower electronic states (103 atoms): 44 s on one H100.", "ωB97M-V single points on 3 structures in the DFT code, with a search for lower electronic states (103 atoms): 68 s on one H100.", "r²SCAN+rVV10 force constants by finite differences in the DFT code, 4 runs (101 to 103 atoms): 392 to 925 s each on 16 vCPUs (AMD EPYC, AMD EPYC 9755, Intel Xeon).", "r²SCAN+rVV10 force constants by finite differences in the DFT code (2 atoms): 27 s on 8 vCPUs (AMD EPYC).", "single points of a molecule or a capped cluster in HSE06-D3(BJ), ωB97M-V, r²SCAN+rVV10, in a triple-zeta basis, in the DFT code, 7 runs (2 to 14 atoms): 3 to 26 s each on 8 vCPUs (AMD EPYC, Intel Xeon).", "CCSD(T) of a molecule or a capped cluster in a triple-zeta basis, with MP2 in a quadruple-zeta one, in the DFT code, 6 runs (12 to 14 atoms): 22 to 56 s each on 16 vCPUs (AMD EPYC, AMD EPYC 9755, Intel Xeon).", "CCSD(T) of a molecule or a capped cluster in a triple-zeta basis, with MP2 in a quadruple-zeta one, in the DFT code (2 atoms): 3 s on 8 vCPUs (AMD EPYC)."]}